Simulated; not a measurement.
{"step": "Ti(N(CH3)2)2(NH2)(Cp)* + H* → Ti(N(CH3)2)(NH2)(Cp)* + HN(CH3)2*", "abbreviations": {"Cp": "cyclopentadienyl, C5H5"}, "face": "TiN(100)", "about": "Part of a network of reactions for the thermal atomic layer deposition of TiN on itself. The slab was cut from the crystal at rev-vdW-DF2's lattice (a = 4.230 Å), and is 6.4 Å thick, with its lowest 50% of atoms held and N and Ti outermost. In rev-vdW-DF2 it had the lowest surface energy of 6 endings with the film's own formula, of 6 low-index faces that aren't polar, each in its smallest cell. In rev-vdW-DF2's tests of this slab with Cl, CO and an adatom, a finer k-mesh than the energies' moved an energy of adsorption by up to 0.03 eV (1.4%), a wider cell (where the site was the same) by 0.010 eV (0.5%), and more held layers by 0.12 eV (6.2%), where the percentages are of those energies' mean size. Its low work function can bring the program's warning of density in the vacuum, but 7.5 Å more vacuum moved the energies of NH₃, NH₂ and Br by under 0.001 eV (0.1% of their binding). Vibrations are taken on a rigid slab, so by the reduced mass the stretch of a bond to one of its N, other than H's, can be a quarter or more too low.", "method": "Plane-wave PAW DFT in our DFT code. rev-vdW-DF2 made the structures and vibrations, from starts that learned potentials proposed, and r²SCAN+rVV10, optB88-vdW and RPBE are single points on those structures. optB88-vdW is close kin to rev-vdW-DF2, so their agreement shows little, and RPBE has no dispersion, so it binds large fragments too weakly. A star marks what is adsorbed. Each fragment is alone in its cell on a clean face, where a film that grows is crowded and rough. Energies are electronic, with no zero-point energy unless they say so. The slab is Ti60N60, with its lowest 60 atoms held, in a cell of 1.34 nm² by 25 Å, with a dipole correction. Its k-mesh is 2×2 shifted for structures and 2×2 shifted for energies, which are extrapolated from a Gaussian smearing of 0.2 eV. Each energy had a search for lower electronic states. rev-vdW-DF2's also tested for a magnet, and the other methods have spin only where it found one. Wavenumbers are with the slab held still, so by the reduced mass the stretch of a bond to one of its atoms is too low, by up to about half where that atom is much the lighter. Reactants and products are each at their lowest found, and apart, from runs that aren't among those timed here. Atoms count as bonded within 1.22 times the sum of their covalent radii plus 0.1 Å, and hollows of different stacking aren't told apart.", "search": "The learned potential PET-MAD began 18 scans and 40 guesses with the bonds half made, and refined the lowest, which it also tried at 24 other places. Another learned potential climbed from 32 copies of the lowest tops. DFT tried 3 of the lowest paths, and a lower one may exist. Moves between sites and conformers are taken to be faster than the step. One calculator jumped between all these structures, which is the likely cause of any warning on its trajectory's energy.", "known_errors": ["Against 15 barriers of small molecules on Ru, Rh, Ir and NiAl, derived from measurements (three are those of functionals that match molecular beams, one of them RPBE), the mean absolute error was 0.41 eV (46% of the mean size) in rev-vdW-DF2, 0.50 (55%) in r²SCAN+rVV10, 0.35 (39%) in optB88-vdW and 0.16 (18%) in RPBE. On average rev-vdW-DF2 put the 7 from the gas 0.56 eV (77%) too low, the 5 splittings on the surface 0.29 eV (31%) too low and the 3 recombinations 0.28 eV (22%) too high. In rev-vdW-DF2, 29 differences between them of over 0.2 eV (0.87 on average) were 58% off, and 86% had the right sign. So rev-vdW-DF2 missed our pass mark (0.2 eV and 25%, with differences under 50% off and 85% right in sign). RPBE met it. Trends between faces are barely tested. No measured case had a halogen, a precursor or a large ligand, or was on Mo or a silicide.", "In all 26 whole reactions that were checked against tabulated enthalpies (of metal halides, carbonyls and RuO₄), all four methods put the way from the gaseous precursor to the film too far uphill, by a mean 1.6 to 1.9 eV a molecule (47% to 57% of the mean size). Their spread doesn't show this error, and how it's shared among the steps is unknown.", "A random 162 steps were searched again on PET-MAD alone, about three times as hard and from another seed. In rev-vdW-DF2 its top was over 0.1 eV lower (about 14% of a typical barrier) in 24, and that much higher in 11. Only 10 of the lower ones were converged saddles that lead to the products, and those were at most 0.5 eV lower.", "As a test of the program alone, VASP made r²SCAN+rVV10 single points on the same structures for 1099 steps of smaller fragments without spin. Its barriers differed from our DFT code's by a mean 0.004 eV (0.6% of their mean size), and by at most 0.03."], "outcome": "The top is a saddle that was converged on DFT's forces, with a negative curvature along its mode. DFT relaxations from its two sides gave the structures before and after it. Those could stop at 0.05 eV/Å, so either may be a shelf and no true minimum.", "top_above_the_reactants_eV": {"rev-vdW-DF2": 1.03, "r²SCAN+rVV10": 1.24, "optB88-vdW": 1.17, "RPBE": 0.96, "range": "0.28 eV, 25% of their mean size (0.21 eV without RPBE)"}, "reaction_energy_eV": {"rev-vdW-DF2": -1.24, "r²SCAN+rVV10": -1.01, "optB88-vdW": -1.08, "RPBE": -1.56, "range": "0.55 eV, 45% of their mean size (0.23 eV without RPBE)", "signs": "agree"}, "rates": {"about": "By transition-state theory, at kT/h over the highest in free energy of the top and the two sides, with no tunnelling, diffusion or count of equivalent paths. Where two fragments meet, a constant is per site, and is to be multiplied by both coverages. The adsorbate's atoms vibrate harmonically on a rigid slab, with imaginary modes and those under 50 cm⁻¹ raised to that, which understates the entropy of what is loosely bound.", "°C": [200, 300, 400], "forward": {"rev-vdW-DF2_zero_point_change_to_the_top_eV": 0.02, "rev-vdW-DF2_prefactor_over_the_top_at_300_°C_per_s": "2.5e+13", "log10_rate_constant_per_s": {"rev-vdW-DF2": [2.3, 4.2, 5.6], "r²SCAN+rVV10": [-0.1, 2.3, 4.0], "optB88-vdW": [0.7, 2.9, 4.5], "RPBE": [2.9, 4.8, 6.1], "range": [3.0, 2.5, 2.1], "range_without_RPBE": [2.4, 1.9, 1.6]}}, "backward": {"rev-vdW-DF2_zero_point_change_to_the_top_eV": -0.2, "rev-vdW-DF2_prefactor_over_the_top_at_300_°C_per_s": "1.4e+12", "log10_rate_constant_per_s": {"rev-vdW-DF2": [-9.9, -6.0, -3.3], "r²SCAN+rVV10": [-9.8, -6.0, -3.2], "optB88-vdW": [-9.8, -6.0, -3.2], "RPBE": [-12.7, -8.3, -5.2], "range": [2.9, 2.3, 2.0], "range_without_RPBE": [0.1, 0.0, 0.1]}}}, "in_rev-vdW-DF2": {"apart": {"Ti(N(CH3)2)2(NH2)(Cp)*": "Ti to 1 N and 4 Ti; N to 1 Ti (×3)", "H*": "H to 1 Ti", "Ti(N(CH3)2)(NH2)(Cp)*": "Ti to 1 N and 4 Ti; N to 1 Ti (×2)", "HN(CH3)2*": "N to 1 Ti"}, "along_the_path": {"before": {"eV_against_the_top_on_the_structures_mesh": -0.4, "parting_Ti1–N15_Å": 2.25, "forming_N15–H33_Å": 2.39, "bonded": "Ti to 1 N and 4 Ti; N to 1 Ti (×3); H to 1 N"}, "top": {"eV_against_the_top_on_the_structures_mesh": 0.0, "parting_Ti1–N15_Å": 2.74, "forming_N15–H33_Å": 1.38, "bonded": "Ti to 1 N and 4 Ti; N to 1 Ti (×3); H to 1 N and 1 Ti"}, "after": {"eV_against_the_top_on_the_structures_mesh": -1.69, "parting_Ti1–N15_Å": 5.34, "forming_N15–H33_Å": 1.03, "bonded": "Ti to 1 N and 4 Ti; N to 1 Ti (×2)"}}, "at_the_top": {"bonds_to_the_slab_Å": {"Ti1–N(s)": [1.98], "Ti1–Ti(s)": [2.9, 2.92, 2.99, 3.11], "N6–Ti(s)": [2.24], "N15–Ti(s)": [2.37], "N30–Ti(s)": [2.12], "H33–N(s)": [1.26], "H33–Ti(s)": [1.96]}, "own_bonds_Å": {"Ti1–N6": 2.11, "C2–N6": 1.47, "N6–C7": 1.47, "C11–N15": 1.48, "N15–C16": 1.47, "Ti1–C22": 2.34, "C20–C22": 1.41, "Ti1–C24": 2.59, "C22–C24": 1.45, "C24–C26": 1.43, "C20–C28": 1.41, "C26–C28": 1.4, "Ti1–N30": 2.06}, "bader_charge_e": -0.32, "bader_charges_e": {"Ti1": 1.68, "C2": 0.3, "N6": -1.16, "C7": 0.31, "C11": 0.31, "N15": -1.11, "C16": 0.29, "C20": -0.05, "C22": -0.25, "C24": -0.26, "C26": -0.06, "C28": -0.07, "N30": -1.25}, "work_function_eV": {"clean": 3.18, "with_it": 3.14}, "d_band_centre_of_the_bonded_atoms_when_clean_eV": 0.79, "moment_of_the_cell_μB": 0.16, "largest_move_of_a_slab_atom_Å": 0.17, "wavenumbers_cm-1": "1109i 60 75 89 96 100 118 120 139 159 172 184 191 211 215 227 236 242 254 260 263 288 331 348 357 389 404 453 486 501 523 550 588 593 640 655 682 720 773 780 817 830 862 880 910 975 997 1004 1012 1043 1049 1053 1065 1088 1091 1109 1110 1117 1174 1192 1225 1249 1316 1343 1363 1372 1390 1401 1408 1416 1429 1431 1432 1439 1445 1452 1458 1467 1501 1576 2786 2824 2850 2866 2880 2884 2926 2931 2959 3046 3056 3068 3075 3097 3102 3111 3126 3281 3423", "structure_Å": "Ti1 0.00 0.00 2.04; C2 -2.00 2.25 2.85; H3 -3.02 2.65 2.70; H4 -1.81 2.23 3.94; H5 -1.29 2.93 2.37; N6 -1.90 0.91 2.25; C7 -3.02 0.14 2.81; H8 -3.12 -0.83 2.33; H9 -3.97 0.70 2.64; H10 -2.92 0.02 3.90; C11 1.04 3.40 2.94; H12 0.23 3.89 2.38; H13 1.83 4.16 3.10; H14 0.64 3.13 3.94; N15 1.57 2.24 2.21; C16 2.91 1.99 2.77; H17 3.59 2.84 2.55; H18 2.90 1.89 3.87; H19 3.36 1.08 2.35; C20 0.87 -1.61 4.67; H21 0.24 -1.44 5.54; C22 1.39 -0.59 3.83; H23 1.44 0.46 4.11; C24 2.15 -1.24 2.78; H25 2.96 -0.78 2.22; C26 2.10 -2.64 3.05; H27 2.65 -3.41 2.50; C28 1.30 -2.86 4.19; H29 1.06 -3.83 4.62; N30 -0.86 -1.87 2.12; H31 -0.17 -2.55 2.47; H32 -1.68 -1.98 2.73; H33 1.98 3.00 1.14; Ti(s) -1.04 -1.95 0.02; Ti(s) 1.94 -1.24 -0.06; Ti(s) -1.81 0.99 0.01; Ti(s) 1.14 1.69 -0.05; N(s) 0.07 -0.11 0.06; N(s) 2.26 3.55 0.04"}}, "notes": ["Whatever has over nine atoms other than H is in a wider cell than the rest. Each energy is taken against its own cell's clean slab."], "run_times": ["a search for a fragment's poses with the learned potential PET-MAD (152 atoms): 1,350 s on 16 vCPUs (Intel Xeon).", "a search for a step's saddles with the learned potential PET-MAD (153 atoms): 4,044 s on 16 vCPUs (AMD EPYC).", "rev-vdW-DF2 search for a saddle and its ends in our DFT code, with the learned potential PET-MAD choosing the steps, 2 runs (153 atoms): 1,750 to 2,655 s each on 16 vCPUs (AMD EPYC).", "rev-vdW-DF2 relaxation of a slab in our DFT code (120 atoms): 53 s on 16 vCPUs (AMD EPYC).", "rev-vdW-DF2 single point on a slab in our DFT code, with a search for lower electronic states, 3 runs (120 to 153 atoms): 85 to 1,019 s each on 16 vCPUs (AMD EPYC, Intel Xeon).", "r²SCAN+rVV10 single point on a slab in our DFT code, with a search for lower electronic states, 2 runs (120 to 153 atoms): 297 to 439 s each on 16 vCPUs (AMD EPYC, Intel Xeon).", "optB88-vdW single point on a slab in our DFT code, with a search for lower electronic states, 2 runs (120 to 153 atoms): 63 to 692 s each on 16 vCPUs (AMD EPYC, Intel Xeon).", "RPBE single point on a slab in our DFT code, with a search for lower electronic states, 2 runs (120 to 153 atoms): 45 to 530 s each on 16 vCPUs (Intel Xeon).", "searches for saddles and their ends with a learned potential, and not DFT (153 atoms): 27 s on one shared H100.", "rev-vdW-DF2 force constants of an adsorbate by finite differences in our DFT code, 6 runs (153 atoms): 1,463 to 5,491 s each on 16 vCPUs (AMD EPYC, Intel Xeon)."]}